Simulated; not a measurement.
{"formula": "K3CrS3", "space_group": "C2/m", "property": "magnetic ground state among collinear orders", "method": {"name": "r²SCAN+rVV10", "program": "dft", "known_error": "On insulators without a U in our tests, it told rightly whether a magnet has a net moment or is an antiferromagnet in 124 of 135, missed measured ordered moments by 0.4 μB on average, and gave an order to 9 of 22 that really have none. Its competing phases and elements may have used any of our builds. Put on one zero, their energies agreed within 0.13 meV per atom in nine of ten, but about one magnetic run in fifty ended in another state."}, "notes": ["The moments are spins alone, and a site's is that within a sphere whose radius is about 0.4 of its atom's shortest bond.", "A label such as S1 counts that element's sites, in the structure's order.", "Without a U, the gap in r²SCAN+rVV10 of a compound with moments on an open d shell can be several times too narrow."], "caution": "Some of these results are doubtful; see the notes after them.", "structure": {"cell": {"a": 8.381, "b": 12.487, "c": 7.584, "beta": 101.99}, "sites": [["K", "4g", 0, 0.1773, 0], ["K", "4h", 0, 0.2612, 0.5], ["K", "4i", 0.3898, 0, 0.1401], ["Cr", "4i", 0.1587, 0, 0.641], ["S", "4i", 0.1095, 0, 0.3321], ["S", "8j", 0.2078, 0.3561, 0.2231]], "relaxed_in": "r²SCAN+rVV10", "starting_structure": "a calculated one from the Alexandria database"}, "values": {"magnetic_order": "antiferromagnetic", "kind_of_order_is_decided_in_this_method": false, "net_moment_μB_per_formula_unit": 0.0, "site_moments_μB": {"Cr": [2.58, -2.58], "S1": [0.07, -0.07]}, "list_of_orders": [{"order": "the ground state's order (spins opposed in none of the Cr–Cr pairs at 3.05 Å, none at 6.51 Å, all at 6.54 Å and none at 6.87 Å)", "energy_meV_per_magnetic_atom": -0.4}, {"order": "parallel spins", "energy_meV_per_magnetic_atom": 0}, {"order": "spins opposed in none of the Cr–Cr pairs at 3.05 Å, all at 6.51 Å, none at 6.54 Å and half at 6.87 Å", "energy_meV_per_magnetic_atom": 0.7}, {"order": "spins opposed in none of the Cr–Cr pairs at 3.05 Å, all at 6.51 Å, all at 6.54 Å and half at 6.87 Å", "energy_meV_per_magnetic_atom": 0.9}, {"order": "spins opposed in all of the Cr–Cr pairs at 3.05 Å, none at 6.51 Å, none at 6.54 Å and half at 6.87 Å", "energy_meV_per_magnetic_atom": 58}]}, "ground_state": {"method": "r²SCAN+rVV10", "program": "dft", "energy_above_hull_meV_per_atom": 49}, "notes_on_the_results": {"notes": ["By their coarse meshes of k-points, the list's energies can be several meV off.", "The magnetic order is undecided, since the lowest states are too close to rank with confidence. One of them has a net moment of 3.0 μB per formula unit, and the values are for another. Spins are parallel out to 6.51 Å, and opposed in all of the Cr–Cr pairs at 6.54 Å and in none at 6.87 Å. The spins form (001) layers 2.1 to 5.3 Å apart, two up and two down.", "This is the lowest state found from 14 collinear starts. The list's distances and energies, per Cr, are from rougher runs with fewer k-points, on the structure relaxed from parallel spins. With the full k-points, and relaxed only where that promised a gain, this state lies 0.4 meV per Cr below parallel spins. Relaxing this order promised next to no gain, so its structure is the one to which the parallel start relaxed. The gap depends on the order: in r²SCAN+rVV10 and on the same k-points, another state, with a net moment of 3.0 μB per formula unit, has a gap that is 0.19 eV narrower. The list leaves out further states, from +1.3 up."]}}